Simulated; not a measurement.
{"formula": "Li3Mn2TiSe6", "space_group": "C2/m", "property": "electric field gradients and quadrupole couplings", "method": {"name": "r²SCAN", "program": "dft", "known_error": "In our tests on 74 crystals, none a known magnet or with a U, 83 quadrupole couplings lay typically 10% from the measured ones, but small ones can be far off, and in four salts with nearly degenerate d orbitals Fe's Mössbauer splittings were mostly 1.6 to 3 times too large."}, "notes": ["The gradients are for atoms at rest. Vzz is the tensor's principal value of largest size. A coupling is the size of eQVzz/h, for the isotope's tabulated quadrupole moment Q (Stone, IAEA, INDC(NDS)-0833, 2021). A site's number counts its element's sites in the structure's order.", "The gradients are those of the magnetic state, whose order, uneven filling of the orbitals or slight distortion can give a site a gradient or an asymmetry that the structure's symmetry forbids. Where it makes a site's atoms differ, the largest is given. An NQR line leaves out the hyperfine field of that order, which would split it.", "The remaining notes are on the crystal's structure and ground state.", "Without a U, r²SCAN can turn an insulating sulfide or selenide with moments into a metal, as r²SCAN did GaV₄S₈ in our tests, though most such metals had no gap in HSE06 either.", "r²SCAN can give a metal moments that are too large, or that the real one lacks, and can choose the wrong order."], "caution": "Some of these results are doubtful; see the notes after them.", "structure": {"cell": {"a": 6.489, "b": 11.267, "c": 6.679, "beta": 108.85}, "sites": [["Li", "2a", 0, 0, 0], ["Li", "4g", 0, 0.3316, 0], ["Mn", "4h", 0, 0.1666, 0.5], ["Ti", "2d", 0, 0.5, 0.5], ["Se", "4i", 0.2524, 0, 0.7331], ["Se", "8j", 0.241, 0.3372, 0.7339]], "relaxed_in": "r²SCAN", "starting_structure": "a calculated one from the Alexandria database"}, "values": {"sites": {"Li1": {"Vzz_1e21_V_per_m2": 0.03}, "Li2": {"Vzz_1e21_V_per_m2": -0.01}, "Mn": {"Vzz_1e21_V_per_m2": -0.04, "asymmetry": 0.79, "Vzz_axis": "along b", "isotope": "55Mn", "quadrupole_coupling_size_MHz": 0.343, "highest_NQR_line_MHz": 0.094}, "Ti": {"Vzz_1e21_V_per_m2": -0.4, "asymmetry": 0.72, "isotope": "49Ti", "quadrupole_coupling_size_MHz": 2.39, "highest_NQR_line_MHz": 0.485}, "Se1": {"Vzz_1e21_V_per_m2": -3.91, "asymmetry": 0.35}, "Se2": {"Vzz_1e21_V_per_m2": -3.34, "asymmetry": 0.34}}}, "ground_state": {"method": "r²SCAN", "program": "dft", "energy_above_hull_meV_per_atom": 13, "magnetic_order": "ferromagnetic"}, "notes_on_the_results": {"notes": ["At Mn, a coarser mesh of k-points changes the gradient by 84%.", "By Löwdin's projections, Mn's d orbitals hold 5.35 electrons, and dxy + dx²−y² − (dxz + dyz)/2 − dz² is −0.01, with z along the axis of Vzz. These counts move charge from anions to cations, so they compare only between sites with like neighbours, and to about 0.03 electron. A positive imbalance makes Vzz more positive, but uneven p orbitals, which aren't counted, often outweigh it.", "At Li1, Li2, Ti, Se1 and Se2, a coarser mesh of k-points may change the gradient by up to a quarter, or by 0.04 × 10²¹ V/m² where it is small.", "At Li1 the asymmetry comes out as 0.08, and 7Li's coupling and highest NQR line as 0.028 and 0.014 MHz. Only Vzz is given as a value, and it shows only that the gradient is near zero, since in a metal so small a one may be mostly the k-mesh's noise.", "At Li2 the asymmetry comes out as 0.24, and 7Li's coupling and highest NQR line as 0.014 and 0.007 MHz. Only Vzz is given as a value, and it shows only that the gradient is near zero, since in a metal so small a one may be mostly the k-mesh's noise."]}, "run_times": {"this_property": ["r²SCAN single point with electric field gradients, 2 runs (12 atoms, spin-polarised): 67 s (448 k-points) and 2.3 min (900 k-points) on 16 vCPUs (Intel Xeon).", "r²SCAN single point (12 atoms, 448 k-points, spin-polarised): 1.9 min on 16 vCPUs (Intel Xeon).", "Together these used 85 vCPU-minutes."]}}